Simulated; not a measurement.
{"title": "Mo dissolved in Ti₅Si₃", "series": ["Guests in Ti₅Si₃, between the sites", "Guests in Ti₅Si₃, on the Si site", "Guests in Ti₅Si₃, on the Ti site", "Mo in silicides, between the sites", "Mo in silicides, on a metal's site", "Mo in silicides, on a non-metal's site"], "method": "Plane-wave PAW DFT in our DFT code, in a neutral periodic cell of the ideal crystal, of fixed size, at 0 K, with no zero-point energy or spin–orbit coupling. The learned potential PET-OMat-S 1.0 proposed starting structures, and gives none of the values. r²SCAN relaxed them with quicker settings: a 2×2×2 k-mesh, a smearing of 0.2 eV, coarser grids, larger cores for a host's late metals, and plane waves that fade out around 390 eV. r²SCAN's energies are single points at those structures, on a 5×5×5 mesh (interpolated from a coarser one) with that cutoff at 450 eV and a search for lower electronic and magnetic states, and are extrapolated from a smearing of 0.1 eV to none. PBEsol, RPBE and optB86b-vdW gave single points on the coarse mesh, with spin only where r²SCAN has moments and with those structures stretched to each one's own lattice, and take r²SCAN's correction for the mesh.", "definitions": "A solution energy is that of putting one guest atom in the crystal, and is positive where that costs energy. The guest comes from body-centred cubic Mo. A removed host atom goes to a reservoir at either of two limits. Each is where the host meets that pure element (hexagonal close-packed Ti; diamond-cubic Si) or, if that comes first, where the other element's vacancies cost nothing. Each method has its own limits, which are named as in r²SCAN. These are outer bounds, which ignore antisites, the host's other compounds and any that the guest would form. A relaxation volume is by how much the defect would swell the crystal at a fixed shape (which the bulk modulus also assumes), from the cell's pressure. The strain energy is roughly what that swelling would take off the solution energy, and hasn't been taken off. A route's highest saddle includes the making of any vacancy, and so is its activation energy in equilibrium, along its easiest direction. Routes and sites that aren't listed aren't compared, and may be lower.", "known_errors": "These solution energies haven't been checked against measurements. Interstitials' barriers in compounds haven't been checked against measurements. In compounds, activation energies were on average 51% off the measured ones, and 9 of 10 were too high. That misses our mark for the values. In tests, a final mesh 1.6 times as dense moved 9 solution energies by 0.03 eV on average (0.9% of their size, and 0.06 eV at most). Cells of twice the size moved 15 solution energies by 0.05 eV on average (1.4% of their size, and 0.19 eV at most). VASP in our DFT code's place moved 9 solution energies by 0.01 eV on average (0.3% of their size, and 0.03 eV at most).", "doubts": ["Some of these results are doubtful; see the notes after them."], "host": {"name": "Ti₅Si₃", "structure": "Mn₅Si₃ type", "space_group": "P6_3/mcm (193)", "r²SCAN lattice constants, Å": [7.444, 7.444, 5.113], "r²SCAN bulk modulus, GPa": 148, "supercell": "144 sites, at least 12.89 Å from their images", "formation energy, eV per atom": {"r²SCAN": -0.81, "PBEsol": -0.84, "RPBE": -0.75, "optB86b-vdW": -0.78}, "r²SCAN chemical potentials, in eV from the pure elements'": {"Ti-rich": {"Ti": 0.0, "Si": -2.17}, "Si-rich": {"Ti": -1.3, "Si": 0.0}}}, "sites": {"on the Ti site": {"solution energy, eV": {"against pure Ti": {"r²SCAN": 0.14, "PBEsol": 0.15, "RPBE": 0.14, "optB86b-vdW": 0.21}, "Ti-rich": {"r²SCAN": 0.14, "PBEsol": 0.15, "RPBE": 0.14, "optB86b-vdW": 0.21}, "Si-rich": {"r²SCAN": -1.16, "PBEsol": -1.19, "RPBE": -1.06, "optB86b-vdW": -1.03}}, "agreement": "r²SCAN, PBEsol, RPBE and optB86b-vdW put its value against pure Ti from 0.14 to 0.21 eV, a spread of 50% of r²SCAN's value.", "in r²SCAN": {"guest's nearest atoms' distances, Å": {"Ti": [2.54, 2.54, 3.11, 3.12, 3.12, 3.12, 3.12, 3.12], "Si": [2.61, 2.61, 2.61, 2.61, 2.61, 2.61]}, "guest's moment, μB": 0.0, "relaxation volume, Å³": -1.6, "those distances in the perfect crystal, Å": {"Ti": [2.56, 2.56, 3.12, 3.12, 3.12, 3.12, 3.12, 3.12], "Si": [2.63, 2.63, 2.63, 2.63, 2.63, 2.63]}, "guest's distance from the site, Å": 0.0, "largest move of a host atom, Å": 0.04, "strain energy of the fixed cell, eV": 0.0, "atoms around the guest (x y z from it, Å)": "Ti 0.00 0.00 -2.54; Ti 0.00 0.00 2.54; Si -0.80 2.15 -1.24; Si 2.26 -0.39 -1.24; Si -2.26 -0.39 1.25; Si -1.47 -1.77 -1.24; Si 0.80 2.15 1.25; Si 1.47 -1.76 1.25; Ti 1.86 2.14 -1.28; Ti -2.79 0.54 -1.28; Ti -0.93 -2.69 1.28; Ti 0.93 -2.69 -1.28; Ti -1.86 2.15 1.28; Ti 2.79 0.54 1.28", "each Wyckoff site's energy over the lowest, with the quicker settings, eV": [["4d", 0.0], ["6g", 0.63]]}}, "on the Si site": {"solution energy, eV": {"against pure Si": {"r²SCAN": 3.2, "PBEsol": 3.21, "RPBE": 2.96, "optB86b-vdW": 2.99}, "Ti-rich": {"r²SCAN": 1.03, "PBEsol": 0.97, "RPBE": 0.96, "optB86b-vdW": 0.92}, "Si-rich": {"r²SCAN": 3.2, "PBEsol": 3.21, "RPBE": 2.96, "optB86b-vdW": 2.99}}, "agreement": "r²SCAN, PBEsol, RPBE and optB86b-vdW put its value against pure Si from 2.96 to 3.21 eV, a spread of 8% of r²SCAN's value.", "in r²SCAN": {"guest's nearest atoms' distances, Å": {"Ti": [2.57, 2.57, 2.57, 2.57, 2.63, 2.73, 2.73, 2.92, 2.92], "Si": [2.78, 2.78]}, "guest's moment, μB": 0.0, "relaxation volume, Å³": 4.8, "those distances in the perfect crystal, Å": {"Ti": [2.56, 2.56, 2.63, 2.63, 2.63, 2.63, 2.66, 2.77, 2.77], "Si": [3.02, 3.02]}, "guest's distance from the site, Å": 0.26, "largest move of a host atom, Å": 0.22, "strain energy of the fixed cell, eV": 0.0, "atoms around the guest (x y z from it, Å)": "Ti 1.60 1.54 -1.28; Ti 1.60 1.54 1.28; Ti -2.14 -0.62 1.28; Ti -2.14 -0.62 -1.28; Ti -1.31 2.27 0.00; Ti 2.47 -1.16 0.00; Ti -0.23 -2.72 0.00; Si -0.67 1.17 2.43; Si -0.67 1.17 -2.43; Ti 0.66 -1.14 -2.61; Ti 0.66 -1.14 2.61"}}, "added, as an interstitial": {"solution energy, eV": {"r²SCAN": 2.81, "PBEsol": 2.57, "RPBE": 2.55, "optB86b-vdW": 2.44}, "agreement": "r²SCAN, PBEsol, RPBE and optB86b-vdW put it from 2.44 to 2.81 eV, a spread of 13% of r²SCAN's value.", "in r²SCAN": {"form": "The guest is on a site of Si, 0.2 Å from its centre. An atom of Si (3.3 Å from the guest) lies off the sites, 2.39 Å from an atom of Ti.", "guest's nearest atoms' distances, Å": {"Ti": [2.58, 2.58, 2.59, 2.59, 2.63, 2.75, 2.75, 2.94, 3.0], "Si": [2.79, 2.8, 3.3]}, "guest's moment, μB": 0.0, "relaxation volume, Å³": 17.2, "atoms around the guest (x y z from it, Å)": "Ti -0.58 -2.16 1.29; Ti -0.58 2.16 1.29; Ti -0.60 -2.17 -1.28; Ti -0.60 2.17 -1.28; Ti -2.63 0.00 0.02; Ti 2.15 -1.71 0.15; Ti 2.15 1.71 0.15; Si -1.39 0.00 2.42; Si -1.42 0.00 -2.41; Ti 1.28 0.00 2.64; Ti 1.15 0.00 -2.77; Si 3.04 0.00 -1.27", "strain energy of the fixed cell, eV": 0.06}}}, "compared": {"Ti-rich": {"lowest of these sites": {"r²SCAN": "Ti site", "PBEsol": "Ti site", "RPBE": "Ti site", "optB86b-vdW": "Ti site"}, "each route's highest saddle over the guest on its lowest site, eV": {"as an interstitial": {"r²SCAN": 3.18, "PBEsol": 2.9, "RPBE": 3.01, "optB86b-vdW": 2.75}, "by Ti vacancies": {"r²SCAN": 6.01, "PBEsol": 6.06, "RPBE": 5.53, "optB86b-vdW": 5.82}}, "lowest of these routes": {"r²SCAN": "as an interstitial", "PBEsol": "as an interstitial", "RPBE": "as an interstitial", "optB86b-vdW": "as an interstitial"}}, "Si-rich": {"lowest of these sites": {"r²SCAN": "Ti site", "PBEsol": "Ti site", "RPBE": "Ti site", "optB86b-vdW": "Ti site"}, "each route's highest saddle over the guest on its lowest site, eV": {"as an interstitial": {"r²SCAN": 4.48, "PBEsol": 4.24, "RPBE": 4.21, "optB86b-vdW": 3.99}, "by Ti vacancies": {"r²SCAN": 4.7, "PBEsol": 4.72, "RPBE": 4.33, "optB86b-vdW": 4.57}}, "lowest of these routes": {"r²SCAN": "as an interstitial", "PBEsol": "as an interstitial", "RPBE": "as an interstitial", "optB86b-vdW": "as an interstitial"}}}, "notes_on_the_results": {"doubts": ["With the quicker settings r²SCAN also found a structure 0.16 eV under the lowest interstitial, in which the defect has come apart or disordered the host. It isn't counted.", "The route as an interstitial has doubts, which its own record lists.", "The route by Ti vacancies has doubts, which its own record lists."]}, "run_times": ["r²SCAN relaxation of the perfect supercell, in our DFT code (144 atoms): 132 s on 16 vCPUs (AMD EPYC).", "r²SCAN single points at the full cutoff, on the fine mesh with a search for lower electronic states, and on the coarse mesh, in our DFT code, 6 runs (144 to 145 atoms): 1,144 to 5,844 s each on 32 vCPUs (AMD EPYC, Intel Xeon).", "single points in PBEsol, RPBE, optB86b-vdW, in our DFT code, 4 runs (144 to 145 atoms): 262 to 4,587 s each on 8 vCPUs (AMD EPYC, Intel Xeon).", "relaxations of a reference crystal or molecule in each functional, in our DFT code, 8 runs (1 to 16 atoms): 5 to 35 s each on 8 vCPUs (AMD EPYC).", "a search for single sites' forms with the learned potential PET-OMat-S 1.0, which only proposes structures, 2 runs (144 atoms): 64 to 205 s each on 4 vCPUs (AMD EPYC).", "r²SCAN relaxations of one site, in our DFT code, 2 runs (144 atoms): 395 to 547 s each on 8 vCPUs (AMD EPYC).", "a search for forms and paths with the learned potential PET-OMat-S 1.0, which only proposes structures, 2 runs (145 atoms): 1,334 to 2,391 s each on 8 vCPUs (AMD EPYC).", "a stretch of the search for the lowest path, which is many r²SCAN relaxations and elastic bands, in our DFT code, 7 runs (145 atoms): 652 to 8,100 s each on 16 vCPUs (AMD EPYC, Intel Xeon)."]}